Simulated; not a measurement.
{"formula": "HfCoSi", "space_group": "P4/nmm", "property": "plasma frequency and Fermi velocity", "method": {"name": "r²SCAN", "program": "The DFT code and BoltzTraP2 26.3.1", "known_error": "In our tests on 28 metals, its plasma frequencies missed the measured ones by 13% in the median and were mostly too high, most of all in the magnets Fe and FeSn, at 1.7 and 2.6 times the measured."}, "notes": ["BoltzTraP2 interpolated the bands from 220 irreducible k-points. The sums over the Fermi surface are at 300 K, without spin–orbit coupling. The plasma frequency is Drude's, unscreened. All electrons are taken to have one mean free path λ, which isn't calculated. Correlations that make electrons heavier are left out.", "The remaining notes are on the crystal's structure and ground state.", "r²SCAN puts the magnetic metals Cr, Fe and Co too low in energy beside many of their compounds, so one that has been made can seem unstable, most of all where that element is among its competing phases."], "caution": "The crystal's structure or ground state is in some doubt; see the notes after the results.", "values": {"plasma_frequency_eV": 3.5, "rms_fermi_velocity_1e5_m_per_s": 3.05, "resistivity_times_mean_free_path_1e-16_ohm_m2": 13.5, "lowest_plasma_frequency_eV": 3.16, "highest_plasma_frequency_eV": 3.66, "resistivity_times_mean_free_path_along_best_axis_1e-16_ohm_m2": 12.1, "resistivity_times_mean_free_path_along_worst_axis_1e-16_ohm_m2": 17.4}, "structure": {"origin_choice": 2, "cell": {"a": 3.706, "c": 6.321}, "sites": [["Hf", "2c", 0.25, 0.25, 0.3311], ["Co", "2a", 0.75, 0.25, 0], ["Si", "2c", 0.25, 0.25, 0.7825]], "relaxed_in": "r²SCAN", "starting_structure": "a calculated one from the Open Quantum Materials Database"}, "ground_state": {"method": "r²SCAN", "program": "dft", "energy_above_hull_meV_per_atom": 33, "magnetic_order": "none"}, "notes_on_the_results": {"notes": ["The plasma frequency is 3.66 eV in the ab plane and 3.16 along c, with a root mean square of 3.50. On their own k-mesh, these sums have 0.73 states per eV and atom at the Fermi level.", "The resistivity times λ is 12.1 × 10⁻¹⁶ Ω m² in the ab plane and 17.4 along c, with a harmonic mean of 13.5.", "The remaining notes are on the crystal's structure and ground state.", "The crystal lies 33 meV per atom above another structure of this formula, one from the Materials Project in space group Pnma."]}, "run_times": {"this_property": ["r²SCAN single point with band energies, 3 runs (6 atoms, 512 k-points): from 14 s (bands at 220 k-points) to 41 s (bands at 320 k-points) on 4 vCPUs, summing to 70 s.", "BoltzTraP2, band interpolation and Boltzmann transport, 2 runs (6 atoms, 3 bands): 3 s (220 irreducible k-points) and 4 s (90 irreducible k-points) on 4 vCPUs (Intel Xeon).", "Together these used 5.1 vCPU-minutes."]}}